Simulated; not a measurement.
{"formula": "ScZn3P3", "space_group": "P6_3/mmc", "property": "refractive index and optical absorption", "method": {"name": "r²SCAN by independent particles, moved to HSE06's gap, without excitons, local fields, phonons or spin–orbit coupling", "program": "dft", "known_error": "In our tests on 54 crystals with direct gaps over 1.2 eV, it missed the refractive index measured below the gap by 3% on average, while Abbe numbers were about a quarter too high, and absorption near the edge was often only half the measured."}, "caution": "Some of these results are doubtful; see the notes after them.", "structure": {"cell": {"a": 3.906, "c": 19.37}, "sites": [["Sc", "2a", 0, 0, 0], ["Zn", "2c", "1/3", "2/3", 0.25], ["Zn", "4f", "1/3", "2/3", 0.6263], ["P", "2d", "1/3", "2/3", 0.75], ["P", "4f", "1/3", "2/3", 0.079]], "relaxed_in": "r²SCAN", "starting_structure": "a guess, made by putting other elements into another crystal's structure, and relaxing or resizing it with learned potentials"}, "values": {"refractive_index_at_long_wavelengths": 3.47, "electronic_permittivity": 12.0, "refractive_index_at_589_nm": 4.42, "refractive_index_at_589_nm_by_polarisation": {"across c": 4.23, "along c": 4.76}, "birefringence_at_long_wavelengths": 0.018, "birefringence_at_589_nm": 0.53, "abbe_number": null, "onset_of_direct_absorption_at_1_per_μm_eV": 1.46, "onset_above_band_gap_eV": 0.7, "onset_of_direct_absorption_at_10_per_μm_eV": 2.13, "direct_absorption_at_589_nm_per_μm": 9.0, "efficiency_of_an_ideal_solar_cell_0.5_μm_thick_by_direct_absorption_percent": 13.0}, "ground_state": {"method": "r²SCAN", "program": "dft", "energy_above_hull_meV_per_atom": 16, "magnetic_order": "none"}, "notes_on_the_results": {"notes": ["Every transition is moved up by 0.59 eV, which makes the least direct gap 1.39 eV, as in HSE06. The band gap in HSE06 is 0.76 eV, and without phonons nothing is absorbed between the two.", "The transition across r²SCAN's least direct gap, at Γ, is weak: its Kane energy 2|p|²/m is 0.08 eV, as a mean over polarisations (0.00 across c and 0.23 along c). Several states lie at each end, and the Kane energy is summed over those at one end. The first transition at that point whose mean Kane energy is 1 eV or more lies 0.05 eV higher.", "Some polarisation reaches 1 per μm at 1.45 eV, and at 1.84 eV all of them do, a spread of 0.39 eV. By axis, it is first reached at 1.45 eV across c and 1.84 eV along c.", "Up to 8 eV, the mean ε₂, smoothed, has peaks of 18 at 3.5 eV and 13 at 5.1 eV.", "Light of 589 nm lies above the direct gap, so the index there is the real part of a complex one, which we haven't tested and which can change fast with the wavelength. The mean index rises by 0.4142 from 656 to 486 nm, for an Abbe number of 8.2, which doesn't count, since the crystal absorbs at or near those wavelengths.", "Sunlight (AM1.5G) offers 57.0 mA/cm² above the band gap of 0.76 eV, of which a film 500 nm thick on a mirror, with no reflection at its front, absorbs 30.4 by direct transitions. With only the radiative loss of a perfect absorber with that gap, a film's efficiency would be 13.0%. With so indirect a gap a real film also absorbs with a phonon's help, as silicon does, and could be far more efficient.", "The onsets share the error of HSE06's gap. In our tests on 27 semiconductors to which it gave under 1 eV, HSE06 missed the measured gap by 0.2 eV on average.", "The remaining notes are on the crystal's structure and ground state.", "In r²SCAN, a gap as narrow as this crystal's is often half the real one, or less."]}, "run_times": {"this_property": ["HSE06 single point with band energies (14 atoms, 98 k-points, bands at 2 k-points): 30 s on 16 vCPUs (AMD EPYC).", "r²SCAN single point with independent-particle optics, 2 runs (14 atoms, 162 k-points): 20 s (1 k-point for the optics, 30 empty bands) and 7.6 min (61 empty bands) on 4 vCPUs (AMD EPYC).", "Together these used 40 vCPU-minutes."]}}